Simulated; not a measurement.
{"formula": "Ag3Mg2F7", "space_group": "I4/mmm", "property": "electronic permittivity and Born charges", "method": {"name": "HSE06 perturbation theory, with the ions held, on the structure from r²SCAN", "program": "dft", "known_error": "In our tests of HSE06 on 19 crystals without moments, the electronic permittivity was typically 2% from the measured one, and at worst 35% too low."}, "notes": ["The indices and the reflectance, at normal incidence, hold well below the gap and above the vibrations, and the polarisability is by Clausius and Mossotti's relation. A single permittivity is a mean over directions, and the single index and the reflectance follow from the mean electronic permittivity. The principal indices are listed lowest first, and the birefringence is their spread.", "Tensors have x along a and y in the plane of a and b, and a Born tensor is that of the atom at its site's listed position, with a row for each direction of the field. An element's sites are numbered in the structure's order.", "The structure's stability wasn't tested in HSE06.", "The remaining notes are on the crystal's structure and ground state.", "r²SCAN puts Cu's and Ag's filled d levels too high, so such a compound's gap is typically 1 to 2 eV too narrow, and can close."], "values": {"electronic_permittivity": 2.54, "refractive_index": 1.59, "principal_refractive_indices": [1.59, 1.596, 1.596], "birefringence": 0.005, "reflectance_below_the_gap": 0.052, "electronic_polarisability_Å3_per_formula_unit": 12.3, "electronic_permittivity_tensor": [[2.55, 0, 0], [0, 2.55, 0], [0, 0, 2.53]], "born_charges_e": [{"site": "Ag1", "mean": 1.47, "tensor": [[1.47, 0, 0], [0, 1.47, 0], [0, 0, 1.48]]}, {"site": "Ag2", "mean": 1.38, "tensor": [[1.33, 0, 0], [0, 1.33, 0], [0, 0, 1.49]]}, {"site": "Mg", "mean": 2.07, "tensor": [[2.06, 0, 0], [0, 2.06, 0], [0, 0, 2.1]]}, {"site": "F1", "mean": -1.18, "tensor": [[-1.15, 0, 0], [0, -1.15, 0], [0, 0, -1.25]]}, {"site": "F2", "mean": -1.23, "tensor": [[-1.15, 0, 0], [0, -1.15, 0], [0, 0, -1.39]]}, {"site": "F3", "mean": -1.18, "tensor": [[-1.2, 0, 0], [0, -1.18, 0], [0, 0, -1.16]]}]}, "structure": {"cell": {"a": 3.895, "c": 20.02}, "sites": [["Ag", "2a", 0, 0, 0], ["Ag", "4e", 0, 0, 0.189], ["Mg", "4e", 0, 0, 0.4015], ["F", "2b", 0, 0, 0.5], ["F", "4e", 0, 0, 0.3032], ["F", "8g", 0, 0.5, 0.097]], "relaxed_in": "r²SCAN", "starting_structure": "a calculated one from the Alexandria database"}, "ground_state": {"method": "r²SCAN", "program": "dft", "energy_above_hull_meV_per_atom": 28, "magnetic_order": "none"}, "run_times": {"this_property": ["HSE06 single point (12 atoms, 25 k-points): 8 s on 16 vCPUs (Intel Xeon).", "HSE06 DFPT permittivity and Born charges with their ground state (12 atoms, 25 k-points, further k-points of its own for the field's response): 36 s on 16 vCPUs (Intel Xeon).", "Together these used 12 vCPU-minutes."]}}